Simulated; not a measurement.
{"formula": "NaNbS6", "space_group": "Cc", "property": "band gap under pressure", "method": {"name": "r²SCAN, from cells of slightly less and more volume with the shape and atoms relaxed, at 0 K", "program": "dft", "known_error": "In our tests of r²SCAN on nine mostly stiff crystals without moments, the gap's dE/d ln V was on average 1.0 eV from the measured one and its dE/dP 7 meV per GPa, though a soft crystal's error per GPa can be many times that."}, "notes": ["The remaining notes are on the crystal's structure and ground state.", "The gap in r²SCAN is typically 20 to 30% too narrow, by our tests."], "caution": "Some of these results are doubtful; see the notes after them.", "structure": {"cell": {"a": 7.547, "b": 12.801, "c": 7.237, "beta": 97.36}, "sites": [["Na", "4a", 0, 0.1685, 0], ["Nb", "4a", 0.0086, 0.4862, 0.2526], ["S", "4a", 0.1035, 0.3618, 0.517], ["S", "4a", 0.1598, 0.3907, 0.0101], ["S", "4a", 0.2576, 0.0268, 0.4687], ["S", "4a", 0.3117, 0.1402, 0.2825], ["S", "4a", 0.3347, 0.4707, 0.1999], ["S", "4a", 0.401, 0.1943, 0.826]], "relaxed_in": "r²SCAN", "starting_structure": "a calculated one from the Materials Cloud three-dimensional crystals database, as copied in the data set Massive Atomic Diversity"}, "values": {"gap_slope_with_pressure_meV_per_GPa": -17.0, "gap_slope_with_log_volume_eV": 0.38, "least_direct_gap_slope_with_log_volume_eV": -0.04, "hydrostatic_bulk_modulus_GPa": 22.2}, "ground_state": {"method": "r²SCAN", "program": "dft", "energy_above_hull_meV_per_atom": 0, "band_gap_eV": 1.87, "magnetic_order": "none"}, "notes_on_the_results": {"notes": ["With 2% less and more volume (steps of 0.02 in ln V), and the shape and atoms relaxed, the pressure changes by +0.48 and −0.41 GPa, which is a bulk modulus of 22.2 GPa. Each 1% of volume changes a by 0.48%, b by 0.41% and c by 0.12%, and the angles too.", "The r²SCAN gap changes by −8 meV when squeezed and by +8 meV when stretched, so dE/d ln V is 0.38 eV and dE/dP is −17.0 meV per GPa.", "The least direct gap changes by +1 meV when squeezed and by −1 meV when stretched, so its dE/d ln V is −0.04 eV and its dE/dP is 1.6 meV per GPa.", "A slope of under 1 eV in the volume is within the method's error, so even its sign is unsure."]}, "run_times": {"this_property": ["r²SCAN relaxation in a fixed cell, 7 runs (16 atoms, 5×5×5 k-mesh): from 15 s (1 step) to 43 s (6 steps) on 16 vCPUs (AMD EPYC), summing to 3.7 min.", "r²SCAN single point with band energies, 3 runs (16 atoms, 30 k-points, bands at 47 k-points): 11 to 13 s each on 16 vCPUs (AMD EPYC), summing to 35 s.", "Together these used 69 vCPU-minutes."]}}